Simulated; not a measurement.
{"formula": "Ba2HfIrO6", "space_group": "Fm-3m", "property": "magnetic ordering temperature, exchange couplings and magnons", "method": {"name": "r²SCAN linear response, with a classical Monte Carlo", "program": "The DFT code and UppASD 6.0.2"}, "notes": ["These values belong to the calculated collinear order, which may well not be the real one, and another order would have others.", "The spins are turned slightly, with all the electrons free to relax, and the energy is mapped on E = −Σ J e·e over pairs of unit vectors, so a positive J favours parallel spins.", "The Curie–Weiss temperature is much rougher than an ordering temperature, and can have the wrong sign where couplings compete.", "A coupling's neighbours are the number of such pairs that an atom of its first site has, on average.", "The values leave out spin–orbit coupling.", "The remaining notes are on the crystal's structure and ground state.", "Without a U, r²SCAN can turn an insulating oxide or halide with moments into a metal.", "The magnetic orders were compared without spin–orbit coupling, which is strong on Ir, and can change which is lowest.", "r²SCAN can give a metal moments that are too large, or that the real one lacks, and can choose the wrong order."], "caution": "Some of these results are doubtful; see the notes after them.", "values": {"curie_temperature_K": 225, "mean_field_temperature_K": 308, "curie_weiss_temperature_K": 308, "model_keeps_the_order": true, "magnon_bandwidth_meV": 229, "spin_wave_stiffness_meV_Å2": 587, "exchange_stiffness_pJ_per_m": 1.7, "mean_spins_with_what_they_induce_μB": {"Ir": 1.0}, "chief_couplings": [{"pair": "Ir–Ir", "distance_Å": 5.78, "neighbours": 12, "J_meV": 7.57}, {"pair": "Ir–Ir", "distance_Å": 8.18, "neighbours": 6, "J_meV": 0.8}, {"pair": "Ir–Ir", "distance_Å": 10.02, "neighbours": 24, "J_meV": -0.7}]}, "structure": {"cell": {"a": 8.179}, "sites": [["Ba", "8c", 0.25, 0.25, 0.25], ["Hf", "4a", 0, 0, 0], ["Ir", "4b", 0.5, 0.5, 0.5], ["O", "24e", 0.2533, 0, 0]], "relaxed_in": "r²SCAN", "starting_structure": "a calculated one from the Alexandria database"}, "ground_state": {"method": "r²SCAN", "program": "dft", "energy_above_hull_meV_per_atom": 11, "magnetic_order": "ferromagnetic"}, "notes_on_the_results": {"notes": ["An oxide or a halide without a gap is often a false metal, whose couplings can be far from the real crystal's.", "In this calculation it is a metal.", "All of one atom's couplings add up to: Ir +79.5 meV. The model fades them out between 12 and 24 Å, and each sum is of the faded ones, though the chief couplings are given whole.", "In the model this order is stable against every small turn, so no spiral, canting or other order lies lower.", "Moments this small change their size as they turn, which the model leaves out, so the temperatures may be wrong by a factor of two or more.", "The magnons are from linear spin-wave theory without anisotropy. The higher magnons would be broadened by the electrons' spin flips. The model holds these small moments at a fixed size, so its magnons may be far off.", "The response is on a k-mesh of 729 points, with a smearing of 0.1 eV.", "A metal's distant couplings converge slowly. In our test on 142 metals of up to 16 atoms, by the force theorem, a k-mesh 1.5 times as fine, with the couplings faded out by 36 Å, changed the mean-field temperature by a median 1%. It changed those stiffnesses and magnon speeds that we would give as values by a median 3%, and one in ten by over 14%, and it reversed the order's stability against small turns in 9 of the metals.", "The remaining notes are on the crystal's structure and ground state.", "The gap with spin–orbit coupling isn't given, since it didn't pass our checks.", "The Ir ions lie on a symmetry axis and, by a rough count from the net moment, may have their d level partly filled. Uniform strains that split it led to no clearly lower state, but no run started from a Jahn–Teller distortion that alternates from ion to ion. So r²SCAN could have missed a gap that needs such a distortion, or an order of the orbitals or charges."]}, "run_times": {"this_property": ["r²SCAN single point (10 atoms, 5×5×5 k-mesh, spin-polarised, light settings): 8 s on 4 vCPUs (AMD EPYC).", "r²SCAN single point with exchange couplings (10 atoms, 9×9×9 k-mesh, spin-polarised): 6.3 min on 4 vCPUs (Intel Xeon).", "UppASD, classical Heisenberg Monte Carlo temperature scan with the model's ground state and spin waves (1 spin and 214 couplings per cell, supercells of some thousands of spins): 4.0 min on 2 vCPUs (Intel Xeon).", "Together these used 34 vCPU-minutes."]}}